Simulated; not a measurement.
{"formula": "K3Nb(O2)4", "space_group": "I-42m", "property": "dielectric response", "method": {"name": "r²SCAN perturbation theory, at 0 K", "program": "dft", "known_error": "In our tests against measurements, in r²SCAN, electronic permittivities under 5, in transition metals' compounds, were typically 10% off (4 crystals), and static ones under 20 were 4% off (85, mostly measured at room temperature)."}, "notes": ["The indices and the reflectance, at normal incidence, hold well below the gap and above the vibrations, and the polarisability is by Clausius and Mossotti's relation. A single permittivity is a mean over directions, and the single index and the reflectance follow from the mean electronic permittivity. The principal indices are listed lowest first, and the birefringence is their spread.", "Tensors have x along a and y in the plane of a and b, and a Born tensor is that of the atom at its site's listed position, with a row for each direction of the field. An element's sites are numbered in the structure's order.", "The listed frequencies are harmonic, at Γ and transverse, with each degenerate set given once. Stability away from Γ wasn't calculated.", "The static permittivity is for a cell that keeps its shape, so it leaves out any part from a piezoelectric strain.", "The remaining notes are on the crystal's structure and ground state.", "In a wide-gap oxide of Ti, V, Nb, Ta, Mo or W, the gap in r²SCAN is typically 0 to 15% below the measured edge of absorption, by our tests."], "structure": {"cell": {"a": 6.814, "c": 7.749}, "sites": [["K", "2a", 0, 0, 0], ["K", "4d", 0, 0.5, 0.25], ["Nb", "2b", 0, 0, 0.5], ["O", "8i", 0.1402, 0.1402, 0.309], ["O", "8i", 0.2127, 0.2127, 0.478]], "relaxed_in": "r²SCAN", "starting_structure": "a calculated one from the Materials Project"}, "values": {"static_permittivity": 10.4, "electronic_permittivity": 2.67, "ionic_permittivity": 7.73, "refractive_index": 1.63, "principal_refractive_indices": [1.631, 1.631, 1.636], "birefringence": 0.005, "reflectance_below_the_gap": 0.058, "electronic_polarisability_Å3_per_formula_unit": 15.3, "static_permittivity_tensor": [[6.43, 0, 0], [0, 6.43, 0], [0, 0, 18.3]], "electronic_permittivity_tensor": [[2.66, 0, 0], [0, 2.66, 0], [0, 0, 2.68]], "born_charges_e": [{"site": "K1", "mean": 1.36, "tensor": [[1.29, 0, 0], [0, 1.29, 0], [0, 0, 1.5]]}, {"site": "K2", "mean": 1.22, "tensor": [[1.29, 0.09, 0], [-0.09, 1.29, 0], [0, 0, 1.08]]}, {"site": "Nb", "mean": 3.96, "tensor": [[4.37, 0, 0], [0, 4.37, 0], [0, 0, 3.16]]}, {"site": "O1", "mean": -0.97, "tensor": [[-0.78, -0.15, 0.43], [-0.15, -0.78, 0.43], [0.27, 0.27, -1.33]]}, {"site": "O2", "mean": -0.97, "tensor": [[-1.27, -0.56, 0.02], [-0.56, -1.27, 0.02], [0.13, 0.13, -0.38]]}], "infrared_active_frequencies_cm-1": [44, 85, 134, 136, 148, 174, 212, 260, 303, 417, 454, 534, 582, 885, 889], "permittivity_that_each_adds": [4.54, 0.12, 0.5, 0.59, 1.16, 0.0, 0.01, 0.04, 0.1, 0.23, 0.01, 0.28, 0.11, 0.03, 0.01], "other_optical_frequencies_cm-1": [89, 92, 202, 250, 266, 313, 522, 546, 911], "highest_polar_longitudinal_frequency_cm-1": 896}, "measured": ["The measured highest Raman-active phonon that isn't an LO mode is 840 cm⁻¹, at room temperature, by Raman scattering, on a powder (Haxhillazi, thesis, 2003).", "A measured frequency includes anharmonicity, which a harmonic one leaves out, and a mode that the measurement doesn't see can lie higher."], "ground_state": {"method": "r²SCAN", "program": "dft", "energy_above_hull_meV_per_atom": 95, "magnetic_order": "none"}, "notes_on_the_results": {"notes": ["Of the 7.73 that the ions add to the mean permittivity, 4.54 comes from the vibration at 44 cm⁻¹ (kinetic energy 78% K and 15% O) and 1.16 from that at 148 cm⁻¹ (55% K and 42% O). The polar vibrations' mean frequency, weighted by what each adds and taken over inverse squares, is 56 cm⁻¹.", "The lowest optical vibration's kinetic energy is 78% K and 15% O, and the highest one's 100% O."]}, "run_times": {"this_property": ["r²SCAN DFPT Γ-point phonons, permittivity and Born charges with their ground state (12 atoms, 75 k-points, further k-points of its own for the field's response): 23 s on 16 vCPUs (AMD EPYC)."]}}